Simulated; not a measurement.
{"material": "amorphous SiO₂/largely crystalline HfO₂ with an oxide layer of 75% Ge and 25% Th", "family": "dipole layers between amorphous silica and largely crystalline hafnia", "design": {"dopant": "Ge", "codopant": "Th", "share": 25}, "added_cations_1e14_per_cm2": {"Ge": 5.44, "Th": 1.81}, "method": "Learned potentials made this structure. NEP89 quenched the two films, and PET-MAD relaxed them, and then, with every mass set to 25 u, melted the middle of the stack at 5000 K, held it at 3200 K for 4.5 ps, cooled it to 1400 K in 9 ps and then to 100 K, and relaxed it. r²SCAN at 500 eV (PAW, Γ point, dipole correction) then relaxed it for up to 12 steps, towards 0.12 eV/Å. Atoms tagged 0 stayed where the potentials put them, and those tagged 2 moved as one body. The undoped stacks' and crystalline oxides' values were calculated beforehand in the DFT code, with the same PAW files. A threshold shift is the vacuum step of a blank, which is the same stack with a layer of HfO₂, less this stack's.", "check_against_measurements": "This method missed its check: for six elements, differences between mean shifts were 0.32 V off, where 0.25 was allowed and predicting no change gives 0.44. That supports a large change's direction, and not its size. The other quantities are unchecked. No measured shift was compared for Ge. No measured shift was compared for Th.", "limits": "There is no silicon channel, gate metal or fixed charge, and the layer was put at the interface by hand. The potentials have no explicit long-range electrostatics. PET-MAD's energies favour large dipoles more than r²SCAN's do, so it probably exaggerates differences between layers. The slab's free faces can set its gap. The melt's height is fixed by an assumed volume for each oxide, which the added thickness mostly repeats.", "note": "This is one small glass. Its step scatters from glass to glass by 0.6 to 1.2 V, depending on the layer, so only the mean of many is a prediction. A state's shares are as the DFT code divides it among the atoms, and another division would give other shares.", "zero_of_the_shifts": "The blank only adds HfO₂ to HfO₂, which should shift nothing, yet its vacuum step lies 0.26 ± 0.05 V from that of the stack with no layer, for an unknown cause. So the zero of these shifts is unsure by about that much, and those from the blank were mostly more negative than the measured ones. This layer's mean shift is negative from the blank and positive from the stack with no layer, so the calculation doesn't show which way it moves a threshold.", "threshold_shift_of_all_cells_V": {"mean": -0.106, "standard_error": 0.07, "cells": 124, "mean_from_the_stack_with_no_layer": 0.166}, "r2SCAN": {"vacuum_step_hafnia_less_silica_eV": -1.471, "slab_gap_eV": 4.163, "highest_filled_state_shares": {"O": 0.95, "Si": 0.0, "Hf": 0.05, "Ge": 0.0, "Th": 0.0}, "lowest_empty_state_shares": {"O": 0.49, "Si": 0.01, "Hf": 0.31, "Ge": 0.15, "Th": 0.03}, "threshold_shift_V": -0.435, "largest_force_left_eV_per_angstrom": 0.328, "dopants": {"Ge": {"effective_coordination_number": 4.65, "oxygen_bond_angstrom": 1.81, "share_of_its_oxygens_on_Si": 0.23, "share_of_its_oxygens_on_Hf": 0.62}, "Th": {"effective_coordination_number": 5.93, "oxygen_bond_angstrom": 2.33, "share_of_its_oxygens_on_Si": 0.14, "share_of_its_oxygens_on_Hf": 0.71}}, "Si_O_Si_bridges": 42, "oxygens_on_one_Si": 12, "O_O_bonds": 0}, "structure_from_the_learned_potentials": {"cell_angstrom": [10.5, 10.5, 29.0], "elements": "O O O O O Si O Si O O O O Si O Si O Si O Si O O O O Si O Si Si Si O Si O O O Si O Si Si O Si Si O O Si O O Si O Si O O O O O O O Si Si O O O O Si O O O O O O Si O O Si O Hf O O O O Hf Hf O O Hf O O Hf O O Hf O Hf O O O O O Hf O Hf O O O O O O O Hf O O O Hf Hf Hf O O Hf O Hf Hf O O O Hf Hf Hf O O O O O O Hf Hf Hf O O Hf O O O O O O Hf Ge O Ge Ge O O O Ge Th O O Ge O O O Th O O O O O O O Ge", "tags": "000101110101011001100000000101101110000000101101110011000101111110111101122221211211221121212222121122221221211221121212221111222112111211111212111111111111111111111111", "positions_angstrom": [[1.98, 3.914, 7.786], [7.871, 2.614, 7.903], [5.545, 5.747, 6.408], [5.62, 8.455, 10.32], [4.013, 0.08, 5.827], [1.488, 1.176, 12.287], [4.147, 6.334, 9.792], [3.075, 3.782, 11.954], [9.98, 6.447, 5.026], [7.485, 3.892, 12.707], [4.756, 4.007, 8.175], [4.392, 4.158, 12.779], [0.583, 4.335, 8.515], [7.658, 9.538, 9.227], [4.868, 8.633, 13.329], [0.914, 9.46, 8.765], [7.845, 2.907, 6.288], [0.701, 5.079, 9.893], [2.218, 10.21, 9.394], [8.814, 4.104, 5.767], [8.344, 1.584, 5.453], [6.611, 7.559, 8.085], [1.002, 4.284, 5.372], [5.262, 9.753, 6.444], [1.362, 9.98, 6.251], [8.335, 0.04, 5.975], [10.143, 5.045, 5.866], [8.592, 10.056, 10.449], [5.351, 8.254, 5.82], [6.826, 3.383, 11.303], [9.729, 9.049, 11.092], [2.798, 0.661, 8.079], [0.685, 8.146, 13.707], [6.578, 0.675, 12.548], [1.846, 0.293, 13.632], [9.176, 7.733, 5.664], [5.084, 4.227, 6.606], [10.095, 8.07, 6.961], [2.203, 3.553, 6.198], [0.196, 9.522, 7.316], [6.27, 3.27, 6.038], [4.989, 9.603, 8.031], [1.874, 0.511, 15.269], [9.394, 0.018, 7.23], [9.234, 0.888, 9.802], [4.57, 4.727, 9.646], [2.123, 1.965, 5.893], [4.127, 7.837, 10.507], [6.074, 1.94, 11.609], [3.036, 5.973, 14.27], [6.756, 10.362, 6.315], [8.835, 9.25, 5.046], [1.534, 7.243, 11.175], [5.522, 9.445, 16.384], [10.26, 2.956, 8.688], [2.582, 0.539, 6.48], [6.294, 7.138, 6.537], [5.401, 10.144, 12.968], [7.734, 7.048, 5.856], [5.948, 4.455, 10.478], [8.185, 3.108, 10.433], [0.911, 5.72, 11.319], [10.004, 6.215, 12.046], [1.767, 4.735, 12.242], [1.74, 0.433, 10.81], [10.331, 5.324, 7.468], [3.382, 3.9, 10.364], [3.172, 8.97, 9.839], [8.86, 2.343, 9.178], [2.468, 2.035, 15.565], [3.7, 4.014, 5.789], [6.22, 8.874, 8.911], [5.136, 4.939, 20.005], [1.737, 7.476, 22.447], [5.234, 0.793, 23.974], [10.486, 1.106, 22.148], [5.233, 3.6, 23.912], [1.386, 4.986, 19.825], [8.737, 2.226, 22.442], [5.131, 6.523, 18.507], [10.485, 1.8, 12.521], [1.734, 0.793, 23.969], [3.229, 4.153, 19.895], [4.828, 7.543, 20.271], [5.238, 8.853, 23.92], [5.238, 7.477, 22.451], [9.264, 3.518, 15.114], [0.247, 8.607, 18.029], [3.487, 10.142, 23.546], [1.891, 7.712, 20.222], [10.488, 10.144, 23.544], [7.4, 5.826, 15.328], [3.486, 1.108, 22.154], [8.737, 6.041, 23.972], [5.232, 6.04, 23.974], [6.99, 8.885, 21.969], [8.88, 2.625, 13.455], [10.486, 6.36, 22.152], [9.561, 9.478, 16.505], [4.858, 10.113, 19.622], [1.735, 6.04, 23.967], [3.486, 6.36, 22.152], [1.733, 3.6, 23.907], [6.986, 6.361, 22.159], [3.388, 5.507, 18.271], [3.48, 3.63, 21.957], [10.484, 4.889, 23.536], [6.842, 5.316, 18.254], [10.486, 8.88, 21.966], [6.99, 1.893, 18.632], [10.131, 3.959, 19.765], [3.482, 4.89, 23.538], [5.235, 2.226, 22.445], [8.637, 2.528, 20.37], [8.22, 0.054, 17.569], [6.988, 10.143, 23.55], [3.039, 2.907, 18.23], [1.735, 2.225, 22.438], [8.325, 6.718, 18.77], [1.74, 8.851, 23.915], [8.735, 3.602, 23.91], [10.481, 3.631, 21.953], [0.253, 9.232, 19.942], [6.931, 7.807, 15.858], [3.5, 1.238, 19.482], [0.434, 5.965, 15.445], [6.984, 3.634, 21.959], [6.986, 1.111, 22.16], [8.738, 8.852, 23.924], [9.887, 5.389, 18.016], [7.476, 1.3, 13.757], [6.984, 4.891, 23.543], [6.783, 3.754, 19.807], [6.129, 10.373, 18.04], [9.166, 7.797, 20.182], [8.741, 0.794, 23.971], [9.208, 5.26, 16.018], [2.257, 10.125, 19.801], [3.598, 8.195, 18.152], [9.705, 0.276, 19.615], [2.8, 10.166, 16.298], [3.495, 8.884, 21.964], [6.022, 7.647, 13.941], [8.738, 7.479, 22.452], [1.676, 6.946, 14.61], [8.211, 9.145, 15.156], [8.749, 1.475, 18.782], [3.787, 8.657, 16.249], [8.799, 7.345, 16.844], [3.724, 8.707, 14.452], [4.592, 1.166, 17.595], [0.117, 7.912, 12.044], [5.128, 5.279, 14.483], [2.624, 2.305, 12.312], [9.822, 2.726, 18.177], [3.524, 8.765, 19.979], [6.726, 8.034, 18.208], [2.162, 7.696, 16.137], [7.639, 10.33, 11.69], [1.504, 6.625, 18.056], [4.955, 6.943, 16.376], [4.959, 2.422, 20.285], [8.48, 5.039, 20.099], [2.006, 2.388, 20.353], [4.093, 7.83, 12.128], [0.325, 0.272, 15.751], [4.799, 3.65, 15.981], [3.762, 2.474, 16.657]]}, "structure_after_r2SCAN": {"cell_angstrom": [10.5, 10.5, 29.0], "elements": "O O O O O Si O Si O O O O Si O Si O Si O Si O O O O Si O Si Si Si O Si O O O Si O Si Si O Si Si O O Si O O Si O Si O O O O O O O Si Si O O O O Si O O O O O O Si O O Si O Hf O O O O Hf Hf O O Hf O O Hf O O Hf O Hf O O O O O Hf O Hf O O O O O O O Hf O O O Hf Hf Hf O O Hf O Hf Hf O O O Hf Hf Hf O O O O O O Hf Hf Hf O O Hf O O O O O O Hf Ge O Ge Ge O O O Ge Th O O Ge O O O Th O O O O O O O Ge", "tags": "000101110101011001100000000101101110000000101101110011000101111110111101122221211211221121212222121122221221211221121212221111222112111211111212111111111111111111111111", "positions_angstrom": [[1.98, 3.914, 7.786], [7.871, 2.614, 7.903], [5.545, 5.747, 6.408], [5.585, 8.432, 10.318], [4.013, 0.08, 5.827], [1.312, 1.434, 12.143], [4.025, 6.416, 9.745], [2.988, 3.924, 11.945], [9.98, 6.447, 5.026], [7.479, 4.105, 12.594], [4.756, 4.007, 8.175], [4.197, 4.482, 12.834], [0.583, 4.335, 8.515], [7.551, 9.64, 9.188], [4.58, 8.984, 13.248], [0.914, 9.46, 8.765], [7.845, 2.907, 6.288], [0.724, 5.16, 9.839], [2.166, 10.288, 9.393], [8.814, 4.104, 5.767], [8.344, 1.584, 5.453], [6.611, 7.559, 8.085], [1.002, 4.284, 5.372], [5.262, 9.753, 6.444], [1.362, 9.98, 6.251], [8.335, 0.04, 5.975], [10.143, 5.045, 5.866], [8.434, 10.156, 10.432], [5.351, 8.254, 5.82], [6.811, 3.587, 11.214], [9.526, 9.094, 11.007], [2.798, 0.661, 8.079], [0.124, 8.275, 13.658], [6.445, 0.909, 12.46], [1.416, 0.567, 13.532], [9.176, 7.733, 5.664], [5.084, 4.227, 6.606], [10.095, 8.07, 6.961], [2.203, 3.553, 6.198], [0.196, 9.522, 7.316], [6.27, 3.27, 6.038], [4.989, 9.603, 8.031], [1.284, 1.003, 15.099], [9.394, 0.018, 7.23], [9.138, 0.969, 9.832], [4.516, 4.815, 9.609], [2.123, 1.965, 5.893], [4.06, 7.902, 10.489], [6.005, 2.171, 11.493], [2.392, 6.225, 14.315], [6.756, 10.362, 6.315], [8.835, 9.25, 5.046], [1.352, 7.349, 11.223], [4.914, 10.079, 16.261], [10.26, 2.956, 8.688], [2.582, 0.539, 6.48], [6.294, 7.138, 6.537], [5.176, 10.446, 12.824], [7.734, 7.048, 5.856], [5.908, 4.672, 10.439], [8.147, 3.289, 10.339], [0.79, 5.794, 11.283], [9.818, 6.208, 11.921], [1.631, 4.798, 12.196], [1.619, 0.607, 10.724], [10.331, 5.324, 7.468], [3.364, 3.986, 10.367], [3.139, 9.088, 9.887], [8.836, 2.414, 9.183], [1.838, 2.552, 15.383], [3.7, 4.014, 5.789], [6.179, 8.864, 8.909], [4.391, 5.767, 19.961], [0.985, 8.372, 22.34], [4.482, 1.689, 23.868], [9.734, 2.002, 22.042], [4.481, 4.496, 23.806], [0.681, 5.822, 19.797], [7.986, 3.122, 22.336], [4.398, 7.3, 18.495], [10.363, 2.198, 12.309], [0.982, 1.689, 23.863], [2.492, 4.943, 19.759], [4.09, 8.372, 20.221], [4.486, 9.749, 23.814], [4.486, 8.373, 22.345], [8.933, 3.903, 15.072], [-0.317, 9.547, 17.938], [2.736, 11.037, 23.44], [1.144, 8.609, 20.144], [9.736, 11.039, 23.438], [6.964, 6.283, 15.568], [2.734, 2.003, 22.048], [7.985, 6.936, 23.866], [4.48, 6.935, 23.868], [6.239, 9.781, 21.863], [8.79, 2.883, 13.432], [9.734, 7.255, 22.046], [8.856, 10.279, 16.457], [4.148, 10.918, 19.586], [0.983, 6.935, 23.861], [2.734, 7.256, 22.046], [0.981, 4.496, 23.801], [6.234, 7.257, 22.053], [2.662, 6.287, 18.187], [2.728, 4.525, 21.851], [9.732, 5.785, 23.43], [6.143, 6.116, 18.263], [9.734, 9.776, 21.86], [6.189, 2.71, 18.586], [9.377, 4.887, 19.735], [2.73, 5.786, 23.432], [4.483, 3.121, 22.339], [7.965, 3.358, 20.216], [7.444, 0.904, 17.425], [6.236, 11.039, 23.444], [2.317, 3.629, 18.066], [0.983, 3.121, 22.332], [7.618, 7.558, 18.782], [0.988, 9.747, 23.809], [7.983, 4.497, 23.804], [9.729, 4.527, 21.847], [-0.447, 10.215, 19.816], [6.425, 8.37, 15.887], [2.809, 2.047, 19.395], [-0.163, 6.368, 15.752], [6.232, 4.53, 21.853], [6.235, 2.006, 22.054], [7.986, 9.748, 23.818], [9.215, 6.279, 18.148], [7.349, 1.573, 13.64], [6.233, 5.786, 23.437], [6.03, 4.588, 19.724], [5.398, 11.02, 17.935], [8.447, 8.783, 20.058], [7.989, 1.69, 23.865], [8.625, 5.407, 16.234], [1.549, 10.98, 19.697], [2.943, 8.949, 18.074], [9.222, 1.342, 19.174], [2.177, 10.653, 16.117], [2.743, 9.779, 21.858], [5.7, 8.034, 13.971], [7.986, 8.375, 22.346], [1.035, 7.176, 14.71], [7.561, 9.781, 15.122], [7.944, 2.383, 18.565], [3.236, 9.214, 16.067], [8.212, 8.268, 16.97], [3.358, 9.112, 14.278], [3.825, 1.78, 17.496], [-0.163, 7.933, 11.967], [4.564, 5.858, 14.489], [2.587, 2.416, 12.272], [8.699, 3.877, 17.878], [2.809, 9.603, 19.868], [5.997, 8.822, 18.216], [1.647, 8.184, 16.019], [7.467, 10.456, 11.66], [0.77, 7.481, 18.03], [4.381, 7.587, 16.338], [4.221, 3.289, 20.186], [7.756, 5.924, 20.162], [1.281, 3.221, 20.236], [3.968, 7.949, 12.114], [-0.32, 0.92, 15.48], [4.185, 4.207, 15.923], [3.055, 3.08, 16.529]]}, "run_times": ["melt and quench of 2 cells with the learned potential PET-MAD, 64 runs (168 atoms): 2,076 to 5,942 s each on 4 vCPUs (AMD EPYC, Intel Xeon).", "r²SCAN relaxation, 127 runs (168 atoms): 163 to 1,431 s each on 16 vCPUs (AMD EPYC, Intel Xeon).", "HSE06 single point, 4 runs (168 atoms): 518 to 877 s each on 16 vCPUs (AMD EPYC, Intel Xeon)."]}